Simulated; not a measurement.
{"material": "amorphous SiO₂/largely crystalline HfO₂ with an oxide layer of 50% Nd and 50% Sc, at 3.6×10¹⁴ cations/cm²", "family": "thinner and thicker dipole layers between amorphous silica and largely crystalline hafnia", "design": {"dopant": "Sc", "codopant": "Nd", "share": 50, "cations": 4}, "added_cations_1e14_per_cm2": {"Nd": 1.81, "Sc": 1.81}, "method": "Learned potentials made this structure. NEP89 quenched the two films, and PET-MAD relaxed them, and then, with every mass set to 25 u, melted the middle of the stack at 5000 K, held it at 3200 K for 4.5 ps, cooled it to 1400 K in 9 ps and then to 100 K, and relaxed it. r²SCAN in our DFT code at 500 eV (PAW, Γ point, dipole correction) then relaxed it for up to 12 steps, towards 0.12 eV/Å. Atoms tagged 0 stayed where the potentials put them, and those tagged 2 moved as one body. The undoped stacks' and crystalline oxides' values were calculated beforehand in our DFT code, with the same PAW files. A threshold shift is the vacuum step of a blank, which is the same stack with a layer of HfO₂, less this stack's. The learned potential is poor for open 4f shells, so it melted La in place of Nd, and only the DFT relaxation tells the two apart. There Nd is trivalent, with its 4f electrons held in the core, so their levels are left out of the gap. The blank's layer has as many cations as this one. What HSE06 adds to the blank is taken from a blank with eight. No cell was tested for whether bonds still join the silica to the hafnia.", "check_against_measurements": "At this dose the method failed its check. With La, Al and Y, mean shifts from the blank were 0.165 V off, where predicting no shift gives 0.166, though the three came out in the measured order. From the stack with no layer, which wasn't the check's zero, they were 0.05 V off. The measured values were interpolated or scaled from other doses, and the other elements and quantities are unchecked at this one. No measured shift was compared for Nd. Measured with Sc alone, in other stacks: −0.05 V for a whole film of its oxide, with fixed charge taken out (Adachi et al., ECS Transactions 11(4), 157, 2007).", "limits": "There is no silicon channel, gate metal or fixed charge, and the layer was put at the interface by hand. The potentials have no explicit long-range electrostatics. PET-MAD's energies favour large dipoles more than r²SCAN's do, so it probably exaggerates differences between layers. The slab's free faces can set its gap. The melt's height is fixed by an assumed volume for each oxide, which the added thickness mostly repeats.", "note": "This is one small glass. Its step scatters from glass to glass by 0.6 to 1.2 V, depending on the layer, so only the mean of many is a prediction. A state's shares are as our DFT code divides it among the atoms, and another division would give other shares.", "caution": "Some of these results are doubtful; see the notes after them.", "zero_of_the_shifts": "The blank only adds HfO₂ to HfO₂, which should shift nothing, yet its vacuum step lies 0.21 ± 0.05 V from that of the stack with no layer, for an unknown cause. So the zero of these shifts is unsure by about that much, and those from the blank were mostly more negative than the measured ones.", "threshold_shift_of_all_cells_V": {"mean": -0.239, "standard_error": 0.07, "cells": 127, "mean_from_the_stack_with_no_layer": -0.028}, "r2SCAN": {"vacuum_step_hafnia_less_silica_eV": -1.26, "slab_gap_eV": 3.963, "highest_filled_state_shares": {"O": 0.96, "Si": 0.0, "Hf": 0.03, "Nd": 0.01, "Sc": 0.0}, "lowest_empty_state_shares": {"O": 0.39, "Si": 0.0, "Hf": 0.56, "Nd": 0.01, "Sc": 0.04}, "threshold_shift_V": -0.116, "largest_force_left_eV_per_angstrom": 0.117, "dopants": {"Nd": {"effective_coordination_number": 5.53, "oxygen_bond_angstrom": 2.443, "share_of_its_oxygens_on_Si": 0.25, "share_of_its_oxygens_on_Hf": 0.92}, "Sc": {"effective_coordination_number": 4.37, "oxygen_bond_angstrom": 2.105, "share_of_its_oxygens_on_Si": 0.2, "share_of_its_oxygens_on_Hf": 0.9}}, "Si_O_Si_bridges": 45, "oxygens_on_one_Si": 6, "O_O_bonds": 0}, "structure_from_the_learned_potentials": {"cell_angstrom": [10.5, 10.5, 28.0], "elements": "O O O O Si O O Si O O O Si O O Si O O Si O O O O O O O O O O Si O Si O Si O O Si O Si O O O O Si O Si O O Si O O Si Si Si O O Si O O O O O Si Si O Si Si O Si Si Si O O O O O O O O O O Hf Hf Hf Hf Hf O Hf O O Hf Hf O O O O O O O O Hf O O O Hf Hf O Hf O O Hf Hf O Hf O O Hf O O O O O O Hf O O Hf Hf Hf O O Hf Hf Hf O Hf O O O O O O O O O Nd Nd Sc O O O O O Sc O", "tags": "0100001010110000100011001011011001110111011010101010100011111110001101102121212122212111221212222211221212211112222121111221121121112222111112211111111111", "positions_angstrom": [[1.927, 1.31, 7.796], [7.728, 8.49, 12.003], [3.949, 4.829, 6.024], [0.362, 1.265, 5.675], [1.901, 1.433, 6.163], [4.692, 8.739, 5.54], [6.478, 6.343, 12.736], [2.369, 4.428, 6.154], [8.894, 5.67, 16.309], [0.579, 6.617, 7.598], [10.492, 4.255, 12.353], [5.409, 5.377, 11.925], [9.398, 4.539, 7.375], [5.057, 4.369, 8.225], [8.849, 8.543, 6.22], [2.846, 0.21, 5.648], [0.314, 8.817, 12.422], [0.757, 1.27, 8.912], [10.086, 7.746, 5.499], [2.122, 8.178, 6.019], [8.982, 0.286, 12.136], [8.612, 6.698, 13.857], [7.41, 8.107, 5.587], [7.438, 3.297, 8.601], [5.5, 2.569, 10.247], [5.612, 6.641, 6.834], [4.897, 8.256, 10.017], [2.438, 8.316, 10.815], [5.364, 5.053, 6.794], [0.774, 3.228, 14.606], [1.325, 4.06, 13.297], [6.166, 9.104, 7.658], [8.04, 3.655, 7.124], [1.169, 0.752, 12.507], [0.036, 4.909, 9.697], [9.625, 9.044, 9.1], [9.86, 1.13, 8.107], [10.388, 10.33, 12.868], [2.322, 3.097, 12.43], [1.29, 1.994, 10.238], [2.357, 2.89, 5.601], [8.315, 9.742, 9.801], [7.96, 6.922, 12.408], [6.804, 4.389, 6.313], [2.159, 1.706, 11.629], [1.598, 4.3, 7.61], [4.22, 8.926, 12.65], [5.981, 8.136, 6.351], [6.428, 0.357, 11.453], [1.528, 5.65, 5.4], [5.154, 1.056, 10.647], [9.491, 1.085, 6.52], [6.068, 3.806, 9.391], [8.904, 10.156, 6.068], [3.611, 9.394, 7.846], [0.962, 7.053, 6.081], [5.14, 4.125, 12.875], [10.285, 7.872, 10.002], [8.76, 6.027, 11.32], [0.454, 10.086, 9.311], [6.159, 4.987, 10.508], [7.804, 9.973, 11.324], [3.958, 7.995, 11.369], [8.875, 8.168, 7.794], [4.966, 9.235, 8.737], [0.256, 5.11, 8.113], [4.152, 6.39, 11.654], [10.254, 5.394, 11.221], [3.306, 9.262, 6.247], [0.92, 7.96, 11.167], [5.086, 0.247, 9.286], [8.444, 2.309, 6.3], [2.564, 6.541, 22.538], [2.443, 10.498, 18.969], [2.56, 1.292, 22.541], [6.463, 4.868, 15.703], [6.061, 8.982, 22.597], [9.504, 0.659, 18.915], [4.309, 1.332, 20.587], [8.14, 2.278, 14.92], [9.562, 5.17, 21.067], [4.312, 2.585, 22.171], [0.813, 7.834, 22.169], [0.782, 1.389, 18.436], [7.81, 7.834, 22.168], [9.965, 10.198, 14.418], [1.034, 6.387, 18.362], [8.109, 3.385, 17.737], [7.811, 1.334, 20.586], [0.812, 2.584, 22.17], [2.21, 9.172, 17.204], [2.562, 8.982, 22.6], [4.913, 7.466, 15.001], [0.813, 4.056, 20.781], [0.808, 1.333, 20.585], [2.562, 3.733, 22.598], [9.56, 6.538, 22.539], [7.809, 6.584, 20.584], [7.789, 0.458, 16.904], [4.852, 6.986, 18.463], [6.06, 6.541, 22.539], [9.562, 3.73, 22.592], [2.91, 7.696, 18.419], [2.564, 10.42, 21.072], [7.94, 0.131, 15.038], [6.061, 1.292, 22.541], [6.062, 5.17, 21.068], [2.347, 8.257, 15.364], [9.673, 5.538, 18.905], [7.866, 5.386, 17.975], [4.332, 0.792, 18.368], [7.811, 9.307, 20.781], [6.062, 10.421, 21.071], [9.562, 8.978, 22.592], [6.062, 3.732, 22.596], [6.771, 6.8, 15.316], [4.31, 6.582, 20.582], [7.922, 8.593, 15.408], [4.173, 5.881, 17.014], [4.134, 9.914, 16.934], [5.784, 5.151, 18.903], [4.311, 4.055, 20.781], [4.311, 7.832, 22.169], [0.289, 2.788, 17.129], [1.436, 5.944, 16.462], [7.812, 2.585, 22.169], [3.064, 6.332, 15.314], [7.605, 1.522, 18.454], [4.312, 9.305, 20.782], [2.822, 2.31, 17.93], [2.119, 2.207, 15.797], [4.06, 3.995, 17.865], [9.563, 10.42, 21.069], [0.816, 9.306, 20.782], [2.562, 5.17, 21.069], [7.811, 4.057, 20.78], [6.105, 0.123, 19.01], [5.459, 2.431, 17.877], [3.547, 3.71, 15.903], [0.429, 8.16, 17.573], [1.279, 0.433, 16.705], [9.562, 1.288, 22.542], [0.811, 6.581, 20.584], [3.356, 1.078, 14.801], [10.139, 7.714, 15.287], [5.659, 2.892, 14.683], [4.357, 9.684, 14.516], [6.049, 0.27, 14.463], [3.663, 1.106, 11.369], [2.132, 5.359, 13.835], [6.636, 7.103, 17.446], [0.898, 6.438, 11.678], [9.317, 3.513, 15.909], [2.586, 5.032, 18.953]]}, "structure_after_r2SCAN": {"cell_angstrom": [10.5, 10.5, 28.0], "elements": "O O O O Si O O Si O O O Si O O Si O O Si O O O O O O O O O O Si O Si O Si O O Si O Si O O O O Si O Si O O Si O O Si Si Si O O Si O O O O O Si Si O Si Si O Si Si Si O O O O O O O O O O Hf Hf Hf Hf Hf O Hf O O Hf Hf O O O O O O O O Hf O O O Hf Hf O Hf O O Hf Hf O Hf O O Hf O O O O O O Hf O O Hf Hf Hf O O Hf Hf Hf O Hf O O O O O O O O O Nd Nd Sc O O O O O Sc O", "tags": "0100001010110000100011001011011001110111011010101010100011111110001101102121212122212111221212222211221212211112222121111221121121112222111112211111111111", "positions_angstrom": [[1.927, 1.31, 7.796], [7.753, 8.448, 11.933], [3.949, 4.829, 6.024], [0.362, 1.265, 5.675], [1.901, 1.433, 6.163], [4.692, 8.739, 5.54], [6.553, 6.311, 12.708], [2.369, 4.428, 6.154], [9.078, 5.652, 16.181], [0.579, 6.617, 7.598], [10.526, 4.212, 12.314], [5.47, 5.338, 11.917], [9.398, 4.539, 7.375], [5.057, 4.369, 8.225], [8.849, 8.543, 6.22], [2.846, 0.21, 5.648], [0.394, 8.778, 12.351], [0.757, 1.27, 8.912], [10.086, 7.746, 5.499], [2.122, 8.178, 6.019], [9.006, 0.21, 12.21], [8.743, 6.649, 13.739], [7.41, 8.107, 5.587], [7.438, 3.297, 8.601], [5.505, 2.558, 10.231], [5.612, 6.641, 6.834], [4.943, 8.21, 9.973], [2.496, 8.241, 10.749], [5.364, 5.053, 6.794], [0.903, 3.163, 14.501], [1.4, 4.025, 13.2], [6.166, 9.104, 7.658], [8.04, 3.655, 7.124], [1.215, 0.737, 12.468], [0.066, 4.844, 9.68], [9.651, 9.042, 9.086], [9.86, 1.13, 8.107], [10.479, 10.27, 12.839], [2.401, 3.084, 12.328], [1.3, 1.992, 10.224], [2.357, 2.89, 5.601], [8.372, 9.772, 9.799], [8.027, 6.887, 12.33], [6.804, 4.389, 6.313], [2.206, 1.676, 11.577], [1.598, 4.3, 7.61], [4.302, 8.891, 12.566], [5.981, 8.136, 6.351], [6.479, 0.355, 11.426], [1.528, 5.65, 5.4], [5.19, 1.042, 10.634], [9.491, 1.085, 6.52], [6.071, 3.796, 9.382], [8.904, 10.156, 6.068], [3.611, 9.394, 7.846], [0.962, 7.053, 6.081], [5.229, 4.088, 12.867], [10.323, 7.854, 9.95], [8.784, 5.982, 11.221], [0.479, 10.083, 9.296], [6.199, 4.97, 10.491], [7.84, 9.953, 11.315], [4.012, 7.941, 11.318], [8.875, 8.168, 7.794], [4.966, 9.235, 8.737], [0.256, 5.11, 8.113], [4.209, 6.345, 11.642], [10.278, 5.35, 11.187], [3.306, 9.262, 6.247], [0.974, 7.913, 11.095], [5.117, 0.237, 9.274], [8.444, 2.309, 6.3], [2.768, 6.417, 22.344], [2.647, 10.39, 18.778], [2.764, 1.168, 22.347], [6.663, 4.796, 15.59], [6.266, 8.857, 22.403], [9.7, 0.551, 18.736], [4.513, 1.207, 20.393], [8.298, 2.212, 14.79], [9.767, 5.046, 20.873], [4.517, 2.46, 21.977], [1.018, 7.709, 21.975], [0.966, 1.302, 18.262], [8.015, 7.71, 21.975], [10.145, 10.093, 14.403], [1.209, 6.284, 18.186], [8.293, 3.31, 17.572], [8.016, 1.21, 20.392], [1.017, 2.459, 21.976], [2.354, 9.079, 17.037], [2.767, 8.857, 22.407], [5.04, 7.417, 14.9], [1.018, 3.931, 20.587], [1.012, 1.208, 20.391], [2.767, 3.608, 22.405], [9.765, 6.414, 22.345], [8.014, 6.459, 20.39], [8.009, 0.363, 16.75], [4.989, 6.853, 18.279], [6.265, 6.416, 22.345], [9.767, 3.605, 22.398], [3.07, 7.6, 18.242], [2.769, 10.296, 20.878], [8.09, 0.057, 14.888], [6.266, 1.167, 22.347], [6.266, 5.046, 20.874], [2.417, 8.164, 15.202], [9.873, 5.408, 18.732], [8.038, 5.312, 17.822], [4.53, 0.687, 18.157], [8.016, 9.182, 20.587], [6.266, 10.296, 20.877], [9.767, 8.854, 22.398], [6.267, 3.608, 22.402], [6.905, 6.74, 15.18], [4.514, 6.457, 20.388], [8.05, 8.527, 15.272], [4.325, 5.767, 16.818], [4.3, 9.796, 16.735], [5.963, 5.019, 18.712], [4.516, 3.93, 20.588], [4.516, 7.708, 21.975], [0.471, 2.715, 16.994], [1.584, 5.84, 16.295], [8.017, 2.46, 21.976], [3.194, 6.275, 15.148], [7.805, 1.432, 18.276], [4.516, 9.18, 20.588], [3.016, 2.22, 17.769], [2.292, 2.127, 15.642], [4.258, 3.888, 17.67], [9.768, 10.295, 20.875], [1.02, 9.182, 20.588], [2.767, 5.045, 20.875], [8.016, 3.932, 20.586], [6.296, 0.041, 18.818], [5.655, 2.307, 17.588], [3.744, 3.591, 15.718], [0.588, 8.064, 17.421], [1.466, 0.354, 16.537], [9.767, 1.163, 22.348], [1.016, 6.456, 20.39], [3.498, 0.993, 14.638], [10.256, 7.643, 15.198], [5.868, 2.826, 14.621], [4.517, 9.652, 14.426], [6.192, 0.255, 14.364], [3.692, 1.055, 11.326], [2.204, 5.331, 13.695], [6.779, 7.019, 17.312], [0.921, 6.398, 11.617], [9.485, 3.447, 15.772], [2.803, 4.946, 18.766]]}, "notes_on_the_results": {"known_limit": "Where our DFT code holds a lanthanide's 4f shell in the core, it uses pslibrary's PAW files with an added f projector. That projector was set by agreement with VASP, so a repeat in VASP isn't wholly independent. "}, "run_times": ["melt and quench of 2 cells with the learned potential PET-MAD, 64 runs (154 atoms): 2,997 to 4,966 s each on 4 vCPUs (AMD EPYC, Intel Xeon).", "r²SCAN relaxation in our DFT code, 128 runs (154 atoms): 98 to 805 s each on 16 vCPUs (AMD EPYC, Intel Xeon).", "HSE06 single point in our DFT code, 4 runs (154 atoms): 372 to 585 s each on 16 vCPUs (AMD EPYC)."]}